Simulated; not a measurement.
{"film": "amorphous SiOₓ with x = 1.75", "guest": "Al", "charge": "0", "method": "Plane-wave PAW DFT in our DFT code, at Γ, in fixed periodic cells with one added atom of the guest. Many starts were proposed by a learned potential, and r²SCAN found every structure here, with a cutoff of 330 eV, coarse grids and a held total spin. Energies are single points at those structures, with a free spin and the program's search for lower electronic states, in r²SCAN, r²SCAN+rVV10 and PBEsol at 570 eV, and in HSE06 and DD-PBE0 at 510 eV. (The cutoffs are smooth, and the program's warnings quote their upper ends, 10% higher.) Another method may prefer another site, spin or path than r²SCAN's. DD-PBE0 is PBE0 with 1/ε∞ of exact exchange, here 0.43. A full shell with a wide gap was tested for a magnetic state only in r²SCAN. There is no spin–orbit coupling, and no thermal or zero-point term. A cell's highest filled and lowest empty Kohn–Sham levels are given where they lie at the guest, shifted for its images, which can put them outside the gap.", "cells": "The film is modelled by 5 periodic cells, with no surface, which were chosen from 12 for a low energy and a wide gap. Each was built from chosen groups, with no dangling bond, by Wooten, Winer and Weaire's bond switching on our own rough springs, at a chosen 2.2 g/cm³, so its chemistry is assumed, and a deposited film has more defects. The learned potential PET-MAD-S 1.6 then relaxed each, with or without a brief anneal, and kept whichever of 30 or more local disturbances lowered it, and r²SCAN+rVV10 relaxed it to zero stress. This record uses 2 of them.", "check_against_measurements": "This film and charge haven't been checked. In the method's main check, which it missed, singly charged ions' barriers in SiO₂ and As₂Se₃ were about a quarter too low. Six looser comparisons were from 56% too low to 31% too high, and four disputed or doubtful measurements were missed by factors of 2 to 9.", "known_errors": "Cells' barriers scatter by a median 21% of their mean. A missed chain leaves a barrier too high, and a missed site too low. Searched twice as hard from another seed, 11 barriers under 2.8 eV moved by a mean of 7% (37% at worst). Higher ones are usually too high: 11 moved by a mean of 12% (39% at worst), mostly downwards. The RPA, at r²SCAN's structures, differed from 113 full shells' barriers by a mean of 4%, and VASP's r²SCAN from 14 barriers by 1%. In cells four times as large, 9 barriers at charge +1 moved by a mean of 1.4%, and 3 other saddles weren't found again. Real films have rarer and deeper traps, and other defects, than a few small cells do.", "film_alone": {"atoms_in_a_cell": {"Si": 40, "O": 70}, "density_g_per_cm3": 2.28, "r²SCAN_permittivity_at_Γ_as_a_median_of_three_cells": {"static": 4.16, "optical": 2.35}, "gap_at_Γ_eV": {"r²SCAN": 4.88, "r²SCAN+rVV10": 4.83, "PBEsol": 4.38, "HSE06": 5.78, "DD-PBE0": 8.06}}, "definitions": "A cell's barrier is the highest top on the lowest chain of hops found that takes the guest from its lowest site to a site at least 10 Å away, and counts from the lowest site. The search, in r²SCAN, pulled the guest from the low sites in many directions, ran elastic bands between some of them, converged the saddles that mattered, and relaxed to both sides of each. The other methods were run only at the first site and r²SCAN's one or two highest tops, so they can miss their own highest. It's that atom's own barrier, with no field and no other defect. The charge is the whole cell's, and the barrier has no correction for its images. The film's strain energy is that of its atoms as they stand, with the guest taken away, over the untouched film. Its lasting change compares the last site with the first, each emptied and relaxed. Two of the film's atoms count as bonded up to 0.33 Å over their covalent radii's sum, unless both are Si, Ge, B or P and they share two or more N, O or C neighbours. A bond is listed as broken or made only if their distance also changes by over 0.5 Å, and a metal's contacts with metals, Si or Ge aren't listed.", "this_charge's_mean_energy_over_the_stablest_at_mid-gap_eV": {"r²SCAN": 0.44, "HSE06": 0.61}, "mean_barrier_eV": {"r²SCAN": 2.3, "r²SCAN+rVV10": 2.26, "PBEsol": 1.92, "HSE06": 2.29, "DD-PBE0": 2.46}, "methods_spread_percent_of_r²SCAN's": 23, "methods_agree_on_the_cells'_order": false, "rates": {"about": "log₁₀ of the rate a second of such a move, from each method's mean barrier, with an assumed prefactor of 10¹³ a second, no field, and the film and the charge unchanged. An error of 0.2 eV is 1.5 powers of ten at 400 °C.", "100 °C": {"r²SCAN": -18.1, "r²SCAN+rVV10": -17.5, "PBEsol": -12.9, "HSE06": -17.9, "DD-PBE0": -20.2, "r²SCAN's_slowest_and_fastest_cells": [-18.5, -17.7]}, "400 °C": {"r²SCAN": -4.2, "r²SCAN+rVV10": -3.9, "PBEsol": -1.4, "HSE06": -4.1, "DD-PBE0": -5.4, "r²SCAN's_slowest_and_fastest_cells": [-4.5, -4.0]}}, "by_cell": {"cell 1": {"search": "6 paths that a learned potential proposed, 318 pulls and 15 bands met 121 sites and 30 converged saddles, in 10,855 force calls, of which the last 3,627 gained little or nothing.", "barrier_eV": {"r²SCAN": 2.27, "r²SCAN+rVV10": 2.23, "PBEsol": 2.06, "HSE06": 2.23, "DD-PBE0": 2.38}, "r²SCAN": {"lowest_site": {"film's_bonds_changed": {"broken": {"Si–O": 2}}, "neighbours_Å": "O 1.70, O 1.71, O 1.81, O 1.82", "cell's_moment_μB": 1.0, "guest's_Hirshfeld_moment_μB": 0.02, "highest_filled_level": {"over_the_film's_valence_edge_eV": 2.52, "share_on_the_guest": 0.0}, "lowest_empty_level": {"over_the_film's_valence_edge_eV": 4.3, "share_on_the_guest": 0.0}, "film's_strain_energy_eV": 11.53, "atoms_within_3.6_Å_of_the_guest_xyz": "O 1.51 0.77 0.20; O -0.07 -1.15 -1.27; O -0.75 -0.70 1.49; O -1.55 0.95 -0.16; Si -2.49 0.08 1.23; Si 0.11 -0.92 -2.85; Si -0.43 -2.23 2.12; Si 3.08 0.50 0.05; Si -1.98 2.04 -1.34; O -0.63 2.21 -2.19; Si 0.17 1.32 -3.33"}, "highest_top": {"distance_from_the_lowest_site_Å": 2.8, "film's_bonds_changed_since_then": {"made": {"Si–O": 1}}, "neighbours_Å": "O 1.91, O 2.10", "cell's_moment_μB": 1.0, "guest's_Hirshfeld_moment_μB": 0.03, "highest_filled_level": {"over_the_film's_valence_edge_eV": 2.11, "share_on_the_guest": 0.18}, "lowest_empty_level": {"over_the_film's_valence_edge_eV": 4.44, "share_on_the_guest": 0.04}, "film's_strain_energy_eV": 4.64, "atoms_within_3.6_Å_of_the_guest_xyz": "O 1.87 -0.01 -0.42; O 0.73 1.91 0.45; O 1.87 0.30 2.20; Si 2.31 1.44 1.11; Si 2.43 0.11 -1.95; O 0.51 -3.04 0.48; O -0.64 2.60 -1.71; Si 0.47 3.11 -0.67; O 1.29 -0.47 -2.97"}, "hops": [{"top_eV": 2.26, "neighbours_at_the_top_Å": "O 1.69, O 1.78, O 1.88, O 2.39, Si 2.58", "next_site_eV": 0.38, "neighbours_there_Å": "O 1.70, O 1.71, O 1.79, O 1.85", "guest_moves_Å": 0.3, "film's_largest_move_Å": 3.6}, {"top_eV": 2.27, "neighbours_at_the_top_Å": "O 1.91, O 2.10", "next_site_eV": 1.1, "neighbours_there_Å": "O 2.13", "guest_moves_Å": 4.0, "film's_largest_move_Å": 2.6, "lesser_sites_passed": 3}, {"top_eV": 2.27, "neighbours_at_the_top_Å": "O 1.96", "next_site_eV": 1.07, "neighbours_there_Å": "O 1.70, O 1.84, O 1.86", "guest_moves_Å": 4.5, "film's_largest_move_Å": 1.4, "lesser_sites_passed": 4}, {"top_eV": 2.18, "neighbours_at_the_top_Å": "O 1.73, O 1.83, O 1.86", "next_site_eV": 0.6, "neighbours_there_Å": "O 1.73, O 1.75, O 2.13", "guest_moves_Å": 1.6, "film's_largest_move_Å": 1.3, "lesser_sites_passed": 1}, {"top_eV": 2.09, "neighbours_at_the_top_Å": "O 1.71, O 1.86, O 2.01", "next_site_eV": 0.77, "neighbours_there_Å": "O 1.72, O 1.84, O 1.89, Si 2.40", "guest_moves_Å": 2.4, "film's_largest_move_Å": 1.7, "lesser_sites_passed": 3}, {"top_eV": 1.73, "top_is": "a site with next to no barrier beside it", "neighbours_at_the_top_Å": "O 1.74, O 1.86, O 1.96", "next_site_eV": 1.73, "neighbours_there_Å": "O 1.74, O 1.86, O 1.96", "guest_moves_Å": 1.8, "film's_largest_move_Å": 0.9, "lesser_sites_passed": 1}], "film's_bonds_changed_at_the_end": {"broken": {"Si–O": 1}, "made": {"Si–O": 2}}, "lasting_change_in_the_film_eV": 0.0}}, "cell 2": {"search": "4 paths that a learned potential proposed, 179 pulls and 16 bands met 99 sites and 18 converged saddles, in 8,244 force calls, of which the last 3,893 gained little or nothing.", "barrier_eV": {"r²SCAN": 2.33, "r²SCAN+rVV10": 2.3, "PBEsol": 1.79, "HSE06": 2.35, "DD-PBE0": 2.53}, "r²SCAN": {"lowest_site": {"film's_bonds_changed": {"broken": {"Si–O": 2}}, "neighbours_Å": "O 1.69, O 1.70, O 1.80, O 1.81", "cell's_moment_μB": 1.0, "guest's_Hirshfeld_moment_μB": 0.02, "highest_filled_level": {"over_the_film's_valence_edge_eV": 2.88, "share_on_the_guest": 0.0}, "film's_strain_energy_eV": 11.51, "atoms_within_3.6_Å_of_the_guest_xyz": "O 1.62 0.16 0.46; O -0.18 -1.14 -1.25; O -1.14 -0.44 1.31; O -0.93 1.55 -0.02; Si -2.31 1.03 1.21; Si 0.51 -2.56 -1.44; Si -1.43 -1.97 1.82; Si 2.47 1.24 1.28; Si -0.67 2.77 -1.14; O 1.46 -2.95 -0.17; O -1.83 -2.93 0.63; O 2.32 2.62 0.40; O -0.06 -2.51 2.48"}, "highest_top": {"distance_from_the_lowest_site_Å": 8.3, "film's_bonds_changed_since_then": {"made": {"Si–O": 2}}, "neighbours_Å": "O 1.84, O 2.21, Si 2.41", "cell's_moment_μB": 1.0, "guest's_Hirshfeld_moment_μB": 0.39, "highest_filled_level": {"over_the_film's_valence_edge_eV": 2.67, "share_on_the_guest": 0.35}, "lowest_empty_level": {"over_the_film's_valence_edge_eV": 3.98, "share_on_the_guest": 0.3}, "film's_strain_energy_eV": 3.17, "atoms_within_3.6_Å_of_the_guest_xyz": "O -1.65 0.81 0.17; O 0.64 1.38 -1.61; Si -0.36 1.93 1.39; Si 0.45 2.79 -0.63; O 0.31 -2.68 -1.12; O 1.35 -2.42 1.47; O -1.88 -1.43 -2.08; O 0.44 -0.89 -3.04; Si -0.44 -2.10 -2.42; Si -3.03 1.04 -0.63; Si 0.37 0.74 -3.17; O 0.50 1.74 2.82; Si 2.07 -1.24 2.36; Si 1.38 -3.17 0.01; Si 0.62 0.25 3.46; O 3.23 -0.59 1.39"}, "hops": [{"top_eV": 1.42, "neighbours_at_the_top_Å": "O 1.68, O 1.69, O 2.23, Si 2.39", "next_site_eV": 1.1, "neighbours_there_Å": "O 1.68, O 1.70, Si 2.42", "guest_moves_Å": 1.0, "film's_largest_move_Å": 1.3}, {"top_eV": 1.65, "neighbours_at_the_top_Å": "O 1.69, O 1.87, Si 2.34", "next_site_eV": 1.1, "neighbours_there_Å": "O 1.70, Si 2.47", "guest_moves_Å": 1.5, "film's_largest_move_Å": 1.2}, {"top_eV": 1.53, "neighbours_at_the_top_Å": "O 1.85", "next_site_eV": 1.01, "neighbours_there_Å": "O 2.09", "guest_moves_Å": 1.6, "film's_largest_move_Å": 1.1}, {"top_eV": 2.1, "neighbours_at_the_top_Å": "O 1.96, Si 2.53", "next_site_eV": 1.66, "neighbours_there_Å": "O 1.77, O 2.15, Si 2.40", "guest_moves_Å": 2.8, "film's_largest_move_Å": 0.9}, {"top_eV": 2.1, "neighbours_at_the_top_Å": "O 1.74, Si 2.40", "next_site_eV": 1.83, "neighbours_there_Å": "O 1.70, O 2.10, Si 2.40", "guest_moves_Å": 1.8, "film's_largest_move_Å": 0.6}, {"top_eV": 2.33, "neighbours_at_the_top_Å": "O 1.84, O 2.21, Si 2.41", "next_site_eV": 0.59, "neighbours_there_Å": "O 1.97", "guest_moves_Å": 4.3, "film's_largest_move_Å": 1.1}], "film's_bonds_changed_at_the_end": {"made": {"Si–O": 2}}, "lasting_change_in_the_film_eV": -2.43}}}, "run_times": ["further relaxations at one charge, in r²SCAN at the searches' cutoff, in our DFT code, 2 runs (111 atoms): 100 to 125 s each on one H200.", "a stretch of the search for hops, in r²SCAN at the searches' cutoff, in our DFT code, 4 runs (111 atoms): 773 to 1,341 s each on one H200.", "searches for saddles and their ends with a learned potential, and not DFT, 4 runs (111 atoms): 630 to 812 s each on one shared H100.", "saddles from proposed paths, in r²SCAN at the searches' cutoff, in our DFT code, 2 runs (111 atoms): 88 to 200 s each on one H200.", "single points in r²SCAN, with the search for lower states, in our DFT code, 7 runs (110 to 111 atoms): 84 to 1,107 s each on 8 vCPUs (AMD EPYC, Intel Xeon).", "single points in r²SCAN, then r²SCAN+rVV10, then PBEsol, with the search for lower states, in our DFT code, 5 runs (111 atoms): 179 to 434 s each on 8 vCPUs (AMD EPYC, Intel Xeon).", "single points in HSE06, then DD-PBE0, with the search for lower states, in our DFT code, 5 runs (111 atoms): 19 to 36 s each on one H200.", "relaxations of the film with the guest taken out, in r²SCAN at the searches' cutoff, in our DFT code, 2 runs (110 atoms): 277 to 433 s each on 4 vCPUs (AMD EPYC).", "bands that could complete a lower chain, in r²SCAN at the searches' cutoff, in our DFT code (111 atoms): 55 s on one H100."]}